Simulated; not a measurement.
{"series": "Loss of X from Zn(acac)X as a radical, in the gas", "what_changes": "the ligand X", "about": "These values are gathered from the members' own records, and the series may have further members that aren't given here. A pair of members is compared in the methods that have both. The methods disagree on it if two put it in opposite orders, each by more than any stated margin, and it's otherwise too close to tell if one is within that margin. Signs are counted likewise. A percentage is null where the mean size is within the margin. Agreement between methods doesn't show that they're right.", "quantities": [{"quantity": "the reaction's enthalpy at 298 K, in kJ/mol", "methods_and_checks": ["Single points, in Gaussian bases, on PBE0-D3(BJ) structures, with shared vibrational and spin–orbit terms. CCSD(T) is in a triple-zeta basis, with MP2's correction to quadruple zeta. A member may never have been made. The check that follows covers only the members that are marked as within it. On 36 measured main-group bond enthalpies (nearly all to H, halogens or alkyls, and none of them to Ga or In), ωB97M-V is off by a mean of 10 kJ/mol (3.1%), and passes the marks that were set beforehand."], "members": [{"member": "ZnMe(acac) (X = Me)", "note": "Bonds like this one missed the check: ωB97M-V puts the first bonds of ZnEt2, CdMe2 and HgMe2 15 to 26% over their measured values, and CCSD(T) is high too.", "ωB97M-V": 314.8, "PBE0-D3(BJ)": 301.6, "r²SCAN-D4": 289.9, "ωB97M(2)": 313.3, "CCSD(T)": 316.9}, {"member": "ZnCl(acac) (X = Cl)", "note": "It's within the check.", "ωB97M-V": 451.1, "PBE0-D3(BJ)": 443.1, "r²SCAN-D4": 444.9, "ωB97M(2)": 445.1, "CCSD(T)": 447.4}, {"member": "Zn(acac)2 (X = acac, acetylacetonato)", "ωB97M-V": 414.9, "PBE0-D3(BJ)": 405.3, "r²SCAN-D4": 407.1, "ωB97M(2)": 420.2, "CCSD(T)": 432.6}], "agreement": {"margin": 4.0, "all methods": {"on_each_member's_sign": {"agree": 3, "disagree": 0}, "on_each_pair's_order": {"agree": 3, "disagree": 0}}, "PBE0-D3(BJ) against ωB97M-V": {"on_each_member's_sign": {"agree": 3, "disagree": 0}, "on_each_pair's_order": {"agree": 3, "disagree": 0}, "mean_difference": -10.3, "mean_absolute_difference_as_percent_of_the_mean_size": 2.6, "mean_absolute_difference_in_changes_between_members_as_percent_of_their_mean_size": 3.8}, "r²SCAN-D4 against ωB97M-V": {"on_each_member's_sign": {"agree": 3, "disagree": 0}, "on_each_pair's_order": {"agree": 3, "disagree": 0}, "mean_difference": -13.0, "mean_absolute_difference_as_percent_of_the_mean_size": 3.3, "mean_absolute_difference_in_changes_between_members_as_percent_of_their_mean_size": 13.7}, "ωB97M(2) against ωB97M-V": {"on_each_member's_sign": {"agree": 3, "disagree": 0}, "on_each_pair's_order": {"agree": 3, "disagree": 0}, "mean_difference": -0.733, "mean_absolute_difference_as_percent_of_the_mean_size": 1.1, "mean_absolute_difference_in_changes_between_members_as_percent_of_their_mean_size": 8.3}, "CCSD(T) against ωB97M-V": {"on_each_member's_sign": {"agree": 3, "disagree": 0}, "on_each_pair's_order": {"agree": 3, "disagree": 0}, "mean_difference": 5.37, "mean_absolute_difference_as_percent_of_the_mean_size": 2.0, "mean_absolute_difference_in_changes_between_members_as_percent_of_their_mean_size": 15.7}}}, {"quantity": "the length of the bond that breaks, in Å", "methods_and_checks": ["Relaxed in PBE0-D3(BJ), in the DFT code. On 33 measured gas-phase bond lengths, PBE0-D3(BJ) is off by a mean of 0.009 Å (0.5%), and passes the marks that were set beforehand."], "members": [{"member": "ZnMe(acac) (X = Me)", "PBE0-D3(BJ)": 1.929}, {"member": "ZnCl(acac) (X = Cl)", "PBE0-D3(BJ)": 2.101}]}]}